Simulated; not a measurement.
{"formula": "RuRhGa2", "space_group": "Fm-3m", "property": "surface energy and work function", "of": {"face": "(1 1 1)", "terminations": ["Rh, with Ga at 0.86 Å beneath it as cut", "Ga, with Ru at 0.87 Å beneath it as cut"]}, "method": {"name": "r²SCAN on a slab", "program": "dft", "known_error": "In our r²SCAN tests, work functions were 0.2 eV too low on average and up to 0.7 (37 faces of 16 crystals), and five elements' mean surface energies within 21% of measurement; compounds' are untested."}, "notes": ["The surface stress is rough: in our test on one face of a metal, it went from 0.8 to 1.9 N/m with the mesh and the thickness.", "The cut breaks 25.7 Rh–Ga (2.59 Å), 19.3 Ga–Ga (3.00 Å), 19.3 Ru–Rh (3.00 Å) and 12.9 Ru–Ga (2.59 Å) bonds per nm², for the two new faces together.", "The slab's two sides differ, so its energy and stress are their means, and any pair of numbers is in the order of the terminations.", "The slab is bare and stoichiometric. A learned potential (PET-OMat) chose its cut and starting positions, from which r²SCAN relaxed it, with its middle held. A reconstruction may have been missed, and no other thickness was tried."], "structure": {"cell": {"a": 5.991}, "sites": [["Ru", "4a", 0, 0, 0], ["Rh", "4b", 0.5, 0.5, 0.5], ["Ga", "8c", 0.25, 0.25, 0.25]], "relaxed_in": "r²SCAN", "starting_structure": "a calculated one from the Open Quantum Materials Database", "slab": {"atoms": 20, "thickness_A": 17.3, "surface_cell": {"a": 4.24, "b": 4.24, "gamma": 120.0}}}, "values": {"mean_surface_energy_J_per_m2": 2.28, "work_function_eV": [4.69, 4.76], "mean_tensile_surface_stress_averaged_over_directions_N_per_m": 2.2, "outer_atoms_move_out_from_slab_middle_A": [{"Rh": -0.18}, {"Ga": -0.06}]}, "ground_state": {"method": "r²SCAN", "program": "dft", "energy_above_hull_meV_per_atom": 0, "magnetic_order": "none"}, "notes_on_the_results": {"notes": ["Another cut of this face gives 2.2 J/m²."]}, "run_times": {"this_property": ["The learned potential PET-OMat, first guess at the structure, which DFT may not use (4 atoms): 8 s on 4 vCPUs (AMD EPYC).", "The learned potential PET-OMat, screening and relaxations of candidate slabs, 3 runs (at most 112 atoms): from 19 s (1 face) to 38 s (7 faces) on 16 vCPUs (Intel Xeon), summing to 76 s.", "r²SCAN relaxation in a fixed cell, 4 runs (cell with vacuum): from 16 s (20 atoms, 81 k-points, 4 steps) to 42 s (40 atoms, 45 k-points, 4 steps) on 16 vCPUs, summing to 96 s.", "r²SCAN single point, 5 runs: from 16 s (20 atoms, 169 k-points, cell with vacuum) to 71 s (40 atoms, 104 k-points, cell with vacuum) on 16 vCPUs (AMD EPYC), summing to 2.7 min.", "r²SCAN single point, 3 runs (4 atoms): from 30 s (3,211 k-points) to 53 s (4,030 k-points) on 4 vCPUs (AMD EPYC), summing to 2.0 min.", "Together these used 98 vCPU-minutes.", "These runs were for 4 cuts of its faces together."]}}